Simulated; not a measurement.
{"material": "amorphous SiO₂/largely crystalline HfO₂ with an oxide layer of 50% La and 50% Lu, at 10.9×10¹⁴ cations/cm²", "family": "thinner and thicker dipole layers between amorphous silica and largely crystalline hafnia", "design": {"dopant": "La", "codopant": "Lu", "share": 50, "cations": 12}, "added_cations_1e14_per_cm2": {"La": 5.44, "Lu": 5.44}, "method": "Learned potentials made this structure. NEP89 quenched the two films, and PET-MAD relaxed them, and then, with every mass set to 25 u, melted the middle of the stack at 5000 K, held it at 3200 K for 4.5 ps, cooled it to 1400 K in 9 ps and then to 100 K, and relaxed it. r²SCAN at 500 eV (PAW, Γ point, dipole correction) then relaxed it for up to 12 steps, towards 0.12 eV/Å. Atoms tagged 0 stayed where the potentials put them, and those tagged 2 moved as one body. The undoped stacks' and crystalline oxides' values were calculated beforehand in the DFT code, with the same PAW files. A threshold shift is the vacuum step of a blank, which is the same stack with a layer of HfO₂, less this stack's. The blank's layer has as many cations as this one. What HSE06 adds to the blank is taken from a blank with eight. No cell was tested for whether bonds still join the silica to the hafnia.", "check_against_measurements": "At this dose the method failed its check. With La, Al and Y, mean shifts from the blank were 0.37 V off, where predicting no shift gives 0.29, though the three came out in the measured order. From the stack with no layer, which wasn't the check's zero, they were 0.20 V off. The measured values were interpolated or scaled from other doses, and the other elements and quantities are unchecked at this one. Measured with La alone, in other stacks: −55 mV for each 10¹⁴/cm² (Suarez-Segovia et al., IEEE Electron Device Letters), and −0.35 V from a cap of unknown dose (Sato et al., VLSI Symposium 2008). No measured shift was compared for Lu.", "limits": "There is no silicon channel, gate metal or fixed charge, and the layer was put at the interface by hand. The potentials have no explicit long-range electrostatics. PET-MAD's energies favour large dipoles more than r²SCAN's do, so it probably exaggerates differences between layers. The slab's free faces can set its gap. The melt's height is fixed by an assumed volume for each oxide, which the added thickness mostly repeats.", "note": "This is one small glass. Its step scatters from glass to glass by 0.6 to 1.2 V, depending on the layer, so only the mean of many is a prediction. A state's shares are as the DFT code divides it among the atoms, and another division would give other shares.", "zero_of_the_shifts": "The blank only adds HfO₂ to HfO₂, which should shift nothing, yet its vacuum step lies 0.41 ± 0.05 V from that of the stack with no layer, for an unknown cause. So the zero of these shifts is unsure by about that much, and those from the blank were mostly more negative than the measured ones.", "threshold_shift_of_all_cells_V": {"mean": -0.626, "standard_error": 0.07, "cells": 127, "mean_from_the_stack_with_no_layer": -0.213}, "r2SCAN": {"vacuum_step_hafnia_less_silica_eV": -2.022, "slab_gap_eV": 4.293, "highest_filled_state_shares": {"O": 0.93, "Si": 0.01, "Hf": 0.01, "Lu": 0.04, "La": 0.02}, "lowest_empty_state_shares": {"O": 0.53, "Si": 0.02, "Hf": 0.1, "Lu": 0.09, "La": 0.26}, "threshold_shift_V": 0.152, "largest_force_left_eV_per_angstrom": 0.489, "dopants": {"La": {"effective_coordination_number": 4.74, "oxygen_bond_angstrom": 2.385, "share_of_its_oxygens_on_Si": 0.5, "share_of_its_oxygens_on_Hf": 0.27}, "Lu": {"effective_coordination_number": 5.2, "oxygen_bond_angstrom": 2.194, "share_of_its_oxygens_on_Si": 0.31, "share_of_its_oxygens_on_Hf": 0.62}}, "Si_O_Si_bridges": 40, "oxygens_on_one_Si": 17, "O_O_bonds": 0}, "structure_from_the_learned_potentials": {"cell_angstrom": [10.5, 10.5, 31.0], "elements": "O Si Si O Si Si O O O O O O O O Si Si O Si O O Si O Si O O O O O O O O O Si Si Si Si O Si O O O O O O O O O Si Si Si O O Si O Si Si Si O O Si O Si O O O O O O O O Si O O O O Hf O Hf Hf O O Hf O O Hf O O O O O O O O O Hf O O O O Hf Hf O Hf Hf Hf O O Hf O Hf O O Hf Hf Hf O Hf O Hf Hf O Hf O O O O O O O O O O O O Hf O O Hf O O Hf Hf O O O O O Lu O La O O Lu La O O O O La O La Lu O La O Lu Lu O O La O O O Lu", "tags": "001111010100100111101010100001111000001110011111100001000101111000001001212112212111211222221112121212211222212222211212111111122121111222211212111111111111111111111111111111", "positions_angstrom": [[3.792, 8.636, 7.828], [7.759, 6.128, 6.095], [9.291, 1.245, 9.599], [5.044, 5.825, 13.831], [0.013, 8.788, 9.166], [4.683, 9.685, 10.886], [2.529, 9.743, 5.898], [4.09, 4.912, 9.96], [0.84, 8.974, 7.702], [9.629, 7.397, 9.079], [9.82, 1.981, 8.23], [0.315, 0.647, 6.21], [4.981, 9.649, 12.451], [5.934, 2.507, 5.804], [5.158, 8.145, 8.569], [8.452, 4.409, 16.477], [9.861, 3.795, 19.938], [3.203, 1.115, 9.234], [2.52, 6.664, 19.451], [5.305, 6.587, 8.187], [2.97, 2.333, 17.187], [7.894, 6.068, 7.706], [4.144, 3.439, 10.631], [7.062, 10.428, 5.758], [5.578, 2.656, 10.415], [6.581, 5.103, 5.646], [7.075, 1.338, 7.956], [5.059, 8.904, 5.521], [7.426, 7.683, 5.686], [8.575, 6.598, 12.154], [4.959, 8.253, 10.159], [5.922, 7.794, 15.96], [8.232, 5.131, 11.567], [0.003, 4.905, 6.233], [1.467, 10.311, 6.983], [2.9, 5.617, 6.028], [6.392, 8.9, 7.826], [5.436, 4.038, 6.112], [4.094, 3.878, 12.191], [7.894, 3.241, 15.52], [7.778, 1.595, 10.166], [0.161, 3.307, 6.08], [8.515, 2.015, 5.907], [6.674, 4.817, 11.955], [5.94, 0.093, 10.309], [0.827, 8.57, 10.545], [2.934, 2.488, 10.115], [6.163, 6.49, 16.917], [6.164, 1.444, 9.326], [7.073, 1.446, 6.338], [10.377, 5.223, 7.832], [4.625, 1.343, 8.536], [3.629, 8.592, 6.192], [8.608, 5.084, 9.978], [6.535, 8.962, 6.187], [9.963, 1.967, 6.61], [4.356, 5.309, 8.451], [9.261, 4.045, 12.203], [9.2, 5.596, 5.512], [9.851, 2.496, 12.297], [3.318, 10.391, 10.337], [5.41, 4.503, 12.978], [9.564, 10.136, 9.37], [1.372, 5.433, 5.56], [4.016, 4.548, 5.44], [2.956, 5.472, 7.653], [5.168, 4.098, 7.727], [2.117, 0.875, 8.057], [3.016, 0.734, 17.15], [3.246, 7.139, 5.62], [9.157, 5.873, 8.685], [9.866, 6.647, 19.376], [4.464, 7.458, 25.56], [2.043, 5.819, 16.402], [0.966, 10.272, 25.515], [6.388, 10.309, 21.435], [4.819, 5.537, 16.804], [0.966, 3.653, 24.025], [4.466, 8.904, 24.038], [8.112, 3.917, 21.884], [6.218, 5.068, 23.543], [2.694, 5.375, 21.452], [9.91, 0.443, 16.291], [6.524, 6.746, 18.487], [4.465, 3.652, 24.027], [8.7, 1.646, 13.076], [1.026, 3.909, 21.871], [6.218, 10.318, 23.553], [0.965, 5.018, 25.5], [7.963, 10.272, 25.514], [7.968, 5.019, 25.5], [2.716, 5.066, 23.544], [8.039, 9.221, 21.992], [0.868, 1.212, 21.734], [2.517, 10.448, 21.467], [7.963, 2.214, 25.556], [0.923, 6.445, 21.525], [7.963, 7.459, 25.558], [1.686, 3.016, 17.894], [6.214, 6.314, 25.13], [2.546, 9.37, 17.467], [4.463, 2.212, 25.558], [0.966, 8.906, 24.04], [1.081, 2.649, 20.205], [8.142, 2.663, 19.582], [2.716, 2.538, 23.742], [9.716, 7.791, 23.748], [7.965, 8.905, 24.038], [9.714, 10.318, 23.558], [8.07, 7.703, 19.53], [6.214, 7.791, 23.747], [2.715, 10.319, 23.555], [9.715, 6.313, 25.13], [9.714, 1.071, 25.139], [2.715, 6.314, 25.13], [0.935, 9.128, 21.833], [9.657, 5.226, 21.35], [0.965, 2.214, 25.554], [9.643, 0.075, 21.472], [6.215, 1.067, 25.136], [4.276, 8.612, 17.936], [0.862, 7.878, 20.052], [0.672, 8.84, 18.008], [7.36, 10.038, 14.048], [4.306, 2.936, 18.01], [7.861, 1.02, 18.341], [4.425, 3.733, 21.879], [9.714, 2.539, 23.744], [4.469, 10.27, 25.512], [6.403, 8.933, 19.936], [4.466, 5.018, 25.5], [4.405, 9.408, 21.817], [4.47, 6.344, 21.266], [2.83, 1.492, 20.217], [9.547, 10.377, 18.094], [9.716, 5.066, 23.542], [6.213, 2.539, 23.743], [7.964, 3.653, 24.025], [2.716, 7.792, 23.748], [5.415, 0.957, 20.129], [4.519, 2.692, 20.093], [2.715, 1.069, 25.137], [7.957, 6.421, 21.102], [0.965, 7.458, 25.559], [6.206, 1.169, 15.982], [6.331, 3.576, 19.879], [7.442, 5.727, 16.196], [8.329, 1.152, 15.146], [10.184, 1.835, 10.846], [6.492, 1.113, 12.493], [2.752, 4.056, 19.949], [9.587, 9.177, 19.982], [5.649, 3.154, 15.943], [0.02, 7.272, 16.231], [1.772, 6.213, 13.785], [7.967, 1.183, 21.174], [8.299, 8.785, 17.696], [10.164, 1.243, 19.539], [6.152, 9.976, 17.474], [5.804, 3.182, 13.845], [1.294, 4.067, 14.743], [6.286, 5.102, 21.42], [9.553, 7.908, 14.343], [0.296, 7.436, 12.418], [8.162, 3.881, 17.959], [3.444, 6.768, 15.076], [3.013, 5.065, 18.032], [9.919, 4.925, 16.05], [2.308, 8.465, 15.753], [7.204, 7.865, 13.868], [3.289, 3.035, 15.752], [0.644, 2.608, 13.23], [2.509, 9.268, 19.804], [4.368, 8.04, 20.004]]}, "structure_after_r2SCAN": {"cell_angstrom": [10.5, 10.5, 31.0], "elements": "O Si Si O Si Si O O O O O O O O Si Si O Si O O Si O Si O O O O O O O O O Si Si Si Si O Si O O O O O O O O O Si Si Si O O Si O Si Si Si O O Si O Si O O O O O O O O Si O O O O Hf O Hf Hf O O Hf O O Hf O O O O O O O O O Hf O O O O Hf Hf O Hf Hf Hf O O Hf O Hf O O Hf Hf Hf O Hf O Hf Hf O Hf O O O O O O O O O O O O Hf O O Hf O O Hf Hf O O O O O Lu O La O O Lu La O O O O La O La Lu O La O Lu Lu O O La O O O Lu", "tags": "001111010100100111101010100001111000001110011111100001000101111000001001212112212111211222221112121212211222212222211212111111122121111222211212111111111111111111111111111111", "positions_angstrom": [[3.792, 8.636, 7.828], [7.759, 6.128, 6.095], [9.405, 1.21, 9.603], [5.567, 5.248, 14.053], [0.072, 8.753, 9.163], [4.709, 9.709, 10.9], [2.529, 9.743, 5.898], [4.113, 4.916, 9.985], [0.84, 8.974, 7.702], [9.655, 7.377, 9.126], [9.82, 1.981, 8.23], [0.315, 0.647, 6.21], [5.046, 9.644, 12.452], [5.934, 2.507, 5.804], [5.158, 8.145, 8.569], [9.444, 4.309, 16.259], [10.905, 3.697, 19.833], [3.211, 1.121, 9.241], [3.578, 6.611, 19.216], [5.305, 6.587, 8.187], [3.795, 2.207, 17.083], [7.894, 6.068, 7.706], [4.28, 3.42, 10.608], [7.062, 10.428, 5.758], [5.717, 2.716, 10.302], [6.581, 5.103, 5.646], [7.075, 1.338, 7.956], [5.059, 8.904, 5.521], [7.426, 7.683, 5.686], [8.91, 6.482, 12.132], [4.952, 8.272, 10.157], [6.821, 7.504, 15.991], [8.534, 5.022, 11.541], [0.003, 4.905, 6.233], [1.467, 10.311, 6.983], [2.9, 5.617, 6.028], [6.392, 8.9, 7.826], [5.436, 4.038, 6.112], [4.386, 3.767, 12.214], [8.584, 3.358, 15.293], [7.906, 1.494, 10.201], [0.161, 3.307, 6.08], [8.515, 2.015, 5.907], [7.009, 4.642, 11.927], [5.966, 0.093, 10.292], [1.016, 8.505, 10.45], [3.022, 2.501, 10.153], [7.212, 6.289, 17.0], [6.178, 1.432, 9.312], [7.073, 1.446, 6.338], [10.377, 5.223, 7.832], [4.625, 1.343, 8.536], [3.629, 8.592, 6.192], [8.691, 5.007, 9.938], [6.535, 8.962, 6.187], [9.963, 1.967, 6.61], [4.356, 5.309, 8.451], [9.691, 4.025, 12.08], [9.2, 5.596, 5.512], [10.254, 2.47, 12.186], [3.343, 10.41, 10.351], [5.837, 4.136, 12.93], [9.644, 10.091, 9.412], [1.372, 5.433, 5.56], [4.016, 4.548, 5.44], [2.956, 5.472, 7.653], [5.168, 4.098, 7.727], [2.117, 0.875, 8.057], [3.684, 0.622, 17.019], [3.246, 7.139, 5.62], [9.157, 5.873, 8.685], [10.902, 6.548, 19.307], [5.553, 7.408, 25.397], [3.088, 5.704, 16.108], [2.056, 10.222, 25.352], [7.473, 10.286, 21.281], [6.055, 5.152, 16.988], [2.055, 3.603, 23.862], [5.556, 8.854, 23.875], [9.17, 3.872, 21.75], [7.307, 5.018, 23.38], [3.772, 5.297, 21.293], [10.704, 0.361, 16.071], [7.506, 6.673, 18.559], [5.554, 3.602, 23.864], [9.133, 1.598, 12.965], [2.127, 3.848, 21.712], [7.307, 10.268, 23.39], [2.054, 4.968, 25.337], [9.053, 10.222, 25.351], [9.057, 4.969, 25.337], [3.805, 5.016, 23.381], [9.115, 9.14, 21.81], [1.938, 1.138, 21.572], [3.594, 10.382, 21.302], [9.052, 2.164, 25.393], [2.024, 6.379, 21.379], [9.052, 7.409, 25.395], [2.599, 2.958, 17.858], [7.304, 6.264, 24.967], [3.521, 9.235, 17.344], [5.553, 2.162, 25.395], [2.055, 8.856, 23.877], [2.138, 2.579, 20.039], [9.214, 2.558, 19.375], [3.806, 2.488, 23.58], [10.805, 7.741, 23.585], [9.055, 8.855, 23.876], [10.804, 10.268, 23.395], [9.132, 7.686, 19.496], [7.304, 7.741, 23.584], [3.804, 10.269, 23.392], [10.804, 6.263, 24.967], [10.803, 1.021, 24.976], [3.804, 6.264, 24.967], [2.009, 9.058, 21.692], [10.723, 5.16, 21.197], [2.055, 2.164, 25.392], [10.73, 0.019, 21.301], [7.304, 1.017, 24.974], [5.313, 8.648, 17.815], [1.918, 7.799, 19.919], [1.658, 8.682, 17.856], [8.03, 9.883, 14.131], [5.193, 2.72, 17.828], [8.895, 0.857, 18.255], [5.524, 3.661, 21.708], [10.804, 2.489, 23.581], [5.559, 10.22, 25.349], [7.468, 8.931, 19.779], [5.556, 4.968, 25.337], [5.482, 9.348, 21.656], [5.533, 6.287, 21.114], [3.916, 1.443, 20.105], [10.585, 10.285, 17.896], [10.805, 5.016, 23.379], [7.303, 2.489, 23.581], [9.053, 3.603, 23.862], [3.805, 7.742, 23.585], [6.488, 0.923, 20.001], [5.592, 2.645, 19.895], [3.804, 1.019, 24.975], [9.027, 6.372, 21.026], [2.055, 7.408, 25.396], [7.086, 1.199, 16.002], [7.417, 3.513, 19.653], [8.624, 5.759, 16.3], [9.061, 1.16, 15.038], [10.445, 1.803, 10.72], [6.951, 0.742, 12.46], [3.848, 4.007, 19.776], [10.67, 9.106, 19.836], [6.374, 3.145, 15.767], [1.008, 7.083, 16.09], [2.521, 6.151, 13.477], [9.061, 1.128, 21.035], [9.342, 8.648, 17.577], [11.243, 1.141, 19.352], [7.206, 9.866, 17.323], [6.283, 2.747, 13.622], [2.29, 3.903, 14.353], [7.359, 5.035, 21.231], [10.477, 7.679, 14.18], [0.807, 7.038, 12.1], [9.401, 3.627, 17.704], [4.142, 6.774, 14.639], [4.01, 4.968, 17.82], [10.898, 4.717, 15.673], [3.193, 8.377, 15.624], [8.192, 7.678, 14.09], [4.06, 2.886, 15.632], [1.095, 2.572, 13.056], [3.533, 9.199, 19.648], [5.465, 7.976, 19.844]]}, "run_times": ["melt and quench of 2 cells with the learned potential PET-MAD, 64 runs (174 atoms): 2,757 to 5,370 s each on 4 vCPUs (AMD EPYC, Intel Xeon).", "r²SCAN relaxation, 128 runs (174 atoms): 119 to 1,285 s each on 16 vCPUs (AMD EPYC, Intel Xeon).", "HSE06 single point, 3 runs (174 atoms): 583 to 1,109 s each on 16 vCPUs (AMD EPYC, Intel Xeon)."]}